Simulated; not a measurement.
{"formula": "NdEuCuS3", "space_group": "Pnma", "property": "Bader charges", "method": {"name": "r²SCAN, with Bader's analysis of the density", "program": "our DFT code", "known_error": "In our tests on ten compounds of lanthanides with 4f in the core, our DFT code's charge on the lanthanide was 0.03 to 0.08 e higher than VASP's, and no other element's differed by more."}, "notes": ["Sites are numbered by element in the order of the structure's list, and are given only where an element's atoms differ by 0.05 e or more.", "A Bader charge is not an oxidation state: in a salt it's usually smaller, and in an alloy it also counts how the atoms share the space.", "Our own script averages the atoms' charges, and gives any maximum of the density on a bond between two like atoms of a non-metal or metalloid to those atoms.", "The remaining notes are on the crystal's structure and ground state.", "Nd is calculated as trivalent, with its 4f electrons held in the core, so their moment and levels are left out. Its PAW file is pslibrary's, regenerated with an added f projector that was set by agreement with VASP.", "r²SCAN can make the volume of a compound of divalent Eu 5% too small.", "r²SCAN puts europium's filled 4f states too high, so the real gap may be much wider than r²SCAN's.", "r²SCAN can choose the wrong magnetic order, or give one to a crystal that really has none."], "caution": "The crystal's structure or ground state is in some doubt; see the notes after the results.", "structure": {"cell": {"a": 11.066, "b": 4.037, "c": 11.425}, "sites": [["Nd", "4c", 0.0136, 0.25, 0.1827], ["Eu", "4c", 0.1825, 0.25, 0.5056], ["Cu", "4c", 0.2571, 0.25, 0.7845], ["S", "4c", 0.1173, 0.25, 0.9413], ["S", "4c", 0.2787, 0.25, 0.1925], ["S", "4c", 0.4497, 0.25, 0.8615]], "relaxed_in": "r²SCAN", "starting_structure": "a calculated one from the Materials Project"}, "values": {"mean_charges_e": {"Nd": 1.92, "Eu": 1.51, "Cu": 0.4, "S": -1.28}, "charges_of_unlike_sites_e": {"S1": -1.31, "S2": -1.22, "S3": -1.31}, "mean_basin_volumes_Å3": {"Nd": 18.8, "Eu": 19.2, "Cu": 13.0, "S": 25.5}}, "ground_state": {"method": "r²SCAN", "program": "our DFT code", "energy_above_hull_meV_per_atom": 0, "magnetic_order_without_the_4f_moments_of_Nd": "antiferromagnetic", "kind_of_order_is_decided_in_this_method": false}, "notes_on_the_results": {"notes": ["The remaining notes are on the crystal's structure and ground state.", "Learned potentials relaxed some other structures of this formula and put them higher, and DFT didn't calculate them, so one may still be lower.", "The magnetic order is undecided, since the lowest states are too close to rank with confidence."]}, "run_times": {"this_property": ["Our DFT code, r²SCAN single point with Bader charges (24 atoms, 84 k-points, spin-polarised): 2.0 min on 16 vCPUs (AMD EPYC)."]}}